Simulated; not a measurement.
{"step": "Zr(CH3)* → Zr* + CH3*", "face": "ZrSi₂(021)", "about": "Part of a network of reactions for the thermal atomic layer deposition of ZrSi2 on itself. The slab was cut from the crystal at rev-vdW-DF2's lattice (a = 3.698, b = 14.789, c = 3.674 Å), and is 8.9 Å thick, with its lowest 56% of atoms held and Si outermost. In rev-vdW-DF2 it had the lowest surface energy, by only 2.8%, of 36 endings of 9 low-index faces that aren't polar, each in its smallest cell, at chemical potentials midway between those of the film's equilibria with its two neighbouring solids. In rev-vdW-DF2's tests of this slab with Cl, CO and an adatom, a finer k-mesh than the energies' moved an energy of adsorption by up to 0.02 eV (1.3%), a wider cell (where the site was the same) by 0.03 eV (2.3%), and more held layers by 0.10 eV (7.1%), where the percentages are of those energies' mean size. By rev-vdW-DF2's static energies this ending would take up more Si even at the film's Si-poor limit, so a lone fragment here binds to a face that would probably be partly covered.", "method": "Plane-wave PAW DFT in our DFT code. rev-vdW-DF2 made the structures and vibrations, from starts that learned potentials proposed, and r²SCAN+rVV10, optB88-vdW and RPBE are single points on those structures. optB88-vdW is close kin to rev-vdW-DF2, so their agreement shows little, and RPBE has no dispersion, so it binds large fragments too weakly. A star marks what is adsorbed. Each fragment is alone in its cell on a clean face, where a film that grows is crowded and rough. Energies are electronic, with no zero-point energy unless they say so. The slab is Zr18Si36, with its lowest 30 atoms held, in a cell of 0.92 nm² by 25 Å, with a dipole correction. Its k-mesh is 2×2 shifted for structures and 3×3 for energies, which are extrapolated from a Gaussian smearing of 0.2 eV. Each energy had a search for lower electronic states. rev-vdW-DF2's also tested for a magnet, and the other methods have spin only where it found one. Wavenumbers are with the slab held still, so by the reduced mass the stretch of a bond to one of its atoms is too low, by up to about half where that atom is much the lighter. Reactants and products are each at their lowest found, and apart, from runs that aren't among those timed here. Atoms count as bonded within 1.22 times the sum of their covalent radii plus 0.1 Å, and hollows of different stacking aren't told apart.", "search": "The learned potential PET-MAD began 18 scans and 40 guesses with the bonds half made, and refined the lowest, which it also tried at 24 other places. Another learned potential climbed from 32 copies of the lowest tops. DFT tried 1 of the lowest paths, and a lower one may exist. Moves between sites and conformers are taken to be faster than the step. One calculator jumped between all these structures, which is the likely cause of any warning on its trajectory's energy.", "known_errors": ["Against 15 barriers of small molecules on Ru, Rh, Ir and NiAl, derived from measurements (three are those of functionals that match molecular beams, one of them RPBE), the mean absolute error was 0.41 eV (46% of the mean size) in rev-vdW-DF2, 0.50 (55%) in r²SCAN+rVV10, 0.35 (39%) in optB88-vdW and 0.16 (18%) in RPBE. On average rev-vdW-DF2 put the 7 from the gas 0.56 eV (77%) too low, the 5 splittings on the surface 0.29 eV (31%) too low and the 3 recombinations 0.28 eV (22%) too high. In rev-vdW-DF2, 29 differences between them of over 0.2 eV (0.87 on average) were 58% off, and 86% had the right sign. So rev-vdW-DF2 missed our pass mark (0.2 eV and 25%, with differences under 50% off and 85% right in sign). RPBE met it. Trends between faces are barely tested. No measured case had a halogen, a precursor or a large ligand, or was on Mo or a silicide.", "In all 26 whole reactions that were checked against tabulated enthalpies (of metal halides, carbonyls and RuO₄), all four methods put the way from the gaseous precursor to the film too far uphill, by a mean 1.6 to 1.9 eV a molecule (47% to 57% of the mean size). Their spread doesn't show this error, and how it's shared among the steps is unknown.", "A random 162 steps were searched again on PET-MAD alone, about three times as hard and from another seed. In rev-vdW-DF2 its top was over 0.1 eV lower (about 14% of a typical barrier) in 24, and that much higher in 11. Only 10 of the lower ones were converged saddles that lead to the products, and those were at most 0.5 eV lower.", "As a test of the program alone, VASP made r²SCAN+rVV10 single points on the same structures for 1099 steps of smaller fragments without spin. Its barriers differed from our DFT code's by a mean 0.004 eV (0.6% of their mean size), and by at most 0.03."], "outcome": "The top is a saddle that was converged on DFT's forces, with a negative curvature along its mode. DFT relaxations from its two sides gave the structures before and after it. Those could stop at 0.05 eV/Å, so either may be a shelf and no true minimum.", "top_above_the_reactants_eV": {"rev-vdW-DF2": 0.17, "r²SCAN+rVV10": 0.2, "optB88-vdW": 0.21, "RPBE": 0.25, "range": "0.08 eV, 39% of their mean size (0.04 eV without RPBE)"}, "reaction_energy_eV": {"rev-vdW-DF2": -0.49, "r²SCAN+rVV10": -0.53, "optB88-vdW": -0.42, "RPBE": -0.23, "range": "0.30 eV, 72% of their mean size (0.11 eV without RPBE)", "signs": "agree"}, "rates": {"about": "By transition-state theory, at kT/h over the highest in free energy of the top and the two sides, with no tunnelling, diffusion or count of equivalent paths. Where two fragments meet, a constant is per site, and is to be multiplied by both coverages. The adsorbate's atoms vibrate harmonically on a rigid slab, with imaginary modes and those under 50 cm⁻¹ raised to that, which understates the entropy of what is loosely bound.", "°C": [200, 300, 400], "forward": {"rev-vdW-DF2_zero_point_change_to_the_top_eV": 0.06, "rev-vdW-DF2_prefactor_over_the_top_at_300_°C_per_s": "2.8e+11", "log10_rate_constant_per_s": {"rev-vdW-DF2": [9.0, 9.4, 9.7], "r²SCAN+rVV10": [8.7, 9.1, 9.4], "optB88-vdW": [8.7, 9.1, 9.4], "RPBE": [8.2, 8.8, 9.1], "range": [0.8, 0.6, 0.6], "range_without_RPBE": [0.3, 0.3, 0.3]}}, "backward": {"rev-vdW-DF2_zero_point_change_to_the_top_eV": -0.02, "rev-vdW-DF2_prefactor_over_the_top_at_300_°C_per_s": "7.7e+12", "log10_rate_constant_per_s": {"rev-vdW-DF2": [6.0, 7.2, 8.1], "r²SCAN+rVV10": [5.2, 6.6, 7.5], "optB88-vdW": [6.4, 7.6, 8.4], "RPBE": [8.0, 8.9, 9.5], "range": [2.8, 2.3, 2.0], "range_without_RPBE": [1.2, 1.0, 0.9]}}}, "in_rev-vdW-DF2": {"apart": {"Zr(CH3)*": "Zr to 4 Si and 2 Zr", "Zr*": "Zr to 4 Si and 3 Zr", "CH3*": "C to 1 Si and 1 Zr; H to 1 Zr"}, "along_the_path": {"before": {"eV_against_the_top_on_the_structures_mesh": -0.04, "parting_Zr1–C2_Å": 2.84, "bonded": "Zr to 4 Si and 2 Zr; C to 1 Si"}, "top": {"eV_against_the_top_on_the_structures_mesh": 0.0, "parting_Zr1–C2_Å": 3.39, "bonded": "Zr to 4 Si and 3 Zr; C to 1 Si"}, "after": {"eV_against_the_top_on_the_structures_mesh": -0.04, "parting_Zr1–C2_Å": 4.03, "bonded": "Zr to 4 Si and 3 Zr; C to 1 Si"}}, "at_the_top": {"bonds_to_the_slab_Å": {"Zr1–Si(s)": [2.61, 2.61, 2.74, 2.92], "Zr1–Zr(s)": [3.02, 3.02, 3.81], "C2–Si(s)": [1.94]}, "own_bonds_Å": {"C2–H3": 1.11, "C2–H4": 1.1, "C2–H5": 1.1}, "bader_charge_e": 0.38, "bader_charges_e": {"Zr1": 1.03, "C2": -0.64, "H3": -0.07, "H4": 0.03, "H5": 0.03}, "work_function_eV": {"clean": 4.95, "with_it": 3.98}, "d_band_centre_of_the_bonded_atoms_when_clean_eV": 1.3, "largest_move_of_a_slab_atom_Å": 0.37, "wavenumbers_cm-1": "76i 101 126 136 170 172 481 679 710 1204 1359 1392 2801 2965 3029", "structure_Å": "Zr1 0.00 0.00 0.68; C2 -2.54 1.71 2.13; H3 -1.72 1.15 2.64; H4 -2.48 2.75 2.47; H5 -3.49 1.26 2.47; Si(s) 0.44 -0.29 -2.01; Zr(s) 2.73 -1.84 -1.24; Zr(s) -2.24 -0.82 -1.17; Zr(s) -0.09 2.38 -1.17; Si(s) 2.24 0.87 -0.34; Si(s) 0.04 -2.40 -0.34; Si(s) -2.39 1.61 0.20"}}, "run_times": ["a search for a fragment's poses with the learned potential PET-MAD (59 atoms): 128 s on 16 vCPUs (AMD EPYC).", "a search for a step's saddles with the learned potential PET-MAD (59 atoms): 1,276 s on 16 vCPUs (AMD EPYC).", "rev-vdW-DF2 search for a saddle and its ends in our DFT code, with the learned potential PET-MAD choosing the steps (59 atoms): 181 s on 16 vCPUs (AMD EPYC).", "rev-vdW-DF2 relaxation of a slab in our DFT code (54 atoms): 18 s on 16 vCPUs (AMD EPYC).", "rev-vdW-DF2 single point on a slab in our DFT code, with a search for lower electronic states, 3 runs (54 to 59 atoms): 11 to 183 s each on 16 vCPUs (AMD EPYC).", "r²SCAN+rVV10 single point on a slab in our DFT code, with a search for lower electronic states, 2 runs (54 to 59 atoms): 105 to 153 s each on 16 vCPUs (Intel Xeon).", "optB88-vdW single point on a slab in our DFT code, with a search for lower electronic states, 2 runs (54 to 59 atoms): 41 to 50 s each on 16 vCPUs (AMD EPYC, Intel Xeon).", "RPBE single point on a slab in our DFT code, with a search for lower electronic states, 2 runs (54 to 59 atoms): 16 s each on 16 vCPUs (AMD EPYC).", "searches for saddles and their ends with a learned potential, and not DFT (59 atoms): 45 s on one shared H100.", "rev-vdW-DF2 force constants of an adsorbate by finite differences in our DFT code (59 atoms): 689 s on 16 vCPUs (Intel Xeon)."]}